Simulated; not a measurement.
{"film": "amorphous SiOₓ with x = 1.75", "gas": "He", "method": "Plane-wave PAW DFT in VASP 6.6.1, at Γ, in fixed periodic cells with one neutral molecule or atom of the gas. The learned potential PET-MAD-S 1.6, with D3, proposed the sites and paths, and chose the optimiser's steps. Any structure here was then relaxed on r²SCAN+rVV10's own forces, with a cutoff of 400 eV and VASP's standard PAW datasets for most non-metals. Those settings also gave the vibrations, and leave multiple bonds such as N₂'s about 1% too long. Energies are single points at those structures, with more accurate datasets and a cutoff of 600 eV, in r²SCAN+rVV10, rev-vdW-DF2, PBE0-D3(BJ) and r²SCAN. The last lacks long-range dispersion, and any of them may prefer another site or path than the first's. Spin is assumed to be absent. Energies have no zero-point or thermal term, unless they say so.", "cells": "The film is modelled by 5 periodic cells, with no surface, which were chosen from 12 for a low energy and a wide gap. Each was built from chosen groups, with no dangling bond, by Wooten, Winer and Weaire's bond switching on our own rough springs, at a chosen 2.2 g/cm³, so its chemistry is assumed, and a deposited film has more defects. The learned potential PET-MAD-S 1.6 then relaxed each, with or without a brief anneal, and kept whichever of 30 or more local disturbances lowered it, and r²SCAN+rVV10 relaxed it to zero stress. This case tried 5 of them, with their atoms relaxed again in VASP.", "check_against_measurements": "This case has no verdict of its own. r²SCAN+rVV10's medians, with zero-point energy, were compared with measurements by marks that were set beforehand. Plain, melt-quenched amorphous SiO₂ passes, against silica glass. For He, Ne, H₂, O₂, Ar and N₂ the barriers to diffusion are off by 0.11 eV (14%) on average, and the permeabilities, at 200 to 1,000 °C, by a factor of 5. With Kr too, the permeabilities' activation energies are off by 0.16 eV (19%). Ar's barriers are too high, and O₂'s and N₂'s too low. SiO₂ of ordinary density that was built by bond switching is too open: its permeabilities are about 30 times too high, and their activation energies just miss their mark of 25%. A looser set of four barriers to diffusion, whose real films may differ from these cells, is off by 44%, and misses its mark of 35%. He's in amorphous ZrSiO₄ is within 1%, and water's is too low by under 10% in SiO₂ and by about a quarter in porous SiCOH, but H₂'s in hydrogenated carbon is six times too high. Against membranes that probably have pores or defects, with no mark, the activation energies of He and H₂ in SiC:H are six to eight times too high, and in the most methylated SiCOH, He's is about 20% too high and CO₂'s a third of the measured one. So a deposited film may pass a gas far more easily than these cells do.", "known_errors": "These are of the barrier to permeation in r²SCAN+rVV10, with percentages of the values' mean size. A case's cells scatter by 0.42 eV (37%) on average, as a standard deviation, so a median of five is itself rough. In cells of 22 films, nearly all of light elements, eight k-points or single points in a second code (our DFT code) each moved it by under 0.01 eV (under 1%) on average. Relaxing at the final settings moved it by 0.02 eV (1%), mostly through one cell that fell by a fifth. In the learned potential, eight copies of the cell with one molecule lowered it by 0.04 eV (3%) on average, and by up to 0.12 eV, in the 20 that converged. A harder search from another seed gave the same value, to 0.03 eV, in 24 of 28 cells, a lower one in two, a higher one in one, and no path in one. ", "film_alone": {"atoms_in_a_cell": {"Si": 40, "O": 70}, "density_g_per_cm3": 2.25, "median_gap_at_Γ_eV": {"r²SCAN+rVV10": 4.66, "rev-vdW-DF2": 4.25, "PBE0-D3(BJ)": 6.37, "r²SCAN": 4.71}}, "definitions": "A cell's path is the lowest that was found on which the gas can go on without end, in any one direction, through the periodic film. A window is a narrow place between two voids, and a top is a maximum of the energy along a path. The barrier to permeation is the highest top's energy minus the free gas's, and is negative where the whole path lies below that. The barrier to diffusion is that top's energy minus the cell's lowest site's, for a gas that has come to equilibrium among the sites. The gas has to stay whole, with no new covalent bond, though it may bind to a metal's ion, and H₂O, NH₃, HF and H₂ to any cation. Nothing here includes pinholes, cracks, grain boundaries, pores wider than a cell or transport after a reaction, any of which can carry far more in a real film. The potential searched the windows, dropping any hop in which the gas reacts, and it alone shows that a path joins up. DFT converged those of its tops that could be the highest, and their rivals, and then relaxed to both sides of the highest. A ring is a loop of the film's bonds at that top. The gas is followed in straight lines from the top to the minima on both sides, and may cross the smallest ring well before or after the top, which counts only if that ring is still whole. A larger ring is also named if one was found around the gas at the top. A top's lowest vibration is taken for the one along the path, and is left out. The gas's vibrations are harmonic, with the film held. One whose force constant is negative or under 0.05 eV/Å² is listed as soft, and is raised to that wherever it's used. The film's strain energy is that of its atoms as they stand, with the gas taken away, minus the relaxed film's. Two of the film's atoms count as bonded up to 0.33 Å beyond their covalent radii's sum, but not a metal to a metal, Si or Ge, nor two cations that only share an edge. A bond is listed as broken or made only if their distance also changes by more than 0.5 Å.", "cells_with_a_value": 5, "doubts": ["Some of these results are doubtful; see the notes after them."], "median_barrier_to_permeation_eV": {"r²SCAN+rVV10": 0.22, "rev-vdW-DF2": 0.26, "PBE0-D3(BJ)": 0.22, "r²SCAN": 0.27}, "methods_with_dispersion_agree_on_that": {"on_the_sign": true, "spread_eV": 0.04, "as_a_percent_of_r²SCAN+rVV10's": 18}, "median_barrier_to_diffusion_eV": {"r²SCAN+rVV10": 0.26, "rev-vdW-DF2": 0.32, "PBE0-D3(BJ)": 0.26, "r²SCAN": 0.27}, "r²SCAN+rVV10's_medians_with_the_gas's_zero-point_energy_eV": {"permeation": 0.27, "diffusion": 0.29}, "rough_permeability": {"about": "By transition-state theory at each cell's highest top alone: (kT/h) × (q_top/q_gas) × exp(−E/kT) × L²/(3V) ÷ RT. E is the barrier to permeation with no zero-point energy, L the path's repeat and V the cell's volume. q_top is the partition function of the gas's vibrations there, less the lowest, and q_gas the free ideal gas's in a unit volume, both from the bottoms of their wells. Every method takes r²SCAN+rVV10's vibrations. For a dilute gas, the flux through a film is this times the difference in pressure, divided by the thickness. It leaves out other paths and tops, tunnelling, the film's own motion and any change in the film on heating. It's therefore uncertain by a power of ten at best, and by many where the barrier is high, the film is cold or the cells differ.", "median_log10_of_mol_per_m_s_Pa": {"25 °C": {"r²SCAN+rVV10": -17.4, "rev-vdW-DF2": -18.0, "PBE0-D3(BJ)": -17.3, "r²SCAN": -18.2}, "200 °C": {"r²SCAN+rVV10": -15.9, "rev-vdW-DF2": -16.3, "PBE0-D3(BJ)": -15.8, "r²SCAN": -16.4}, "400 °C": {"r²SCAN+rVV10": -15.1, "rev-vdW-DF2": -15.3, "PBE0-D3(BJ)": -15.0, "r²SCAN": -15.4}, "900 °C": {"r²SCAN+rVV10": -14.2, "rev-vdW-DF2": -14.4, "PBE0-D3(BJ)": -14.2, "r²SCAN": -14.4}}, "r²SCAN+rVV10's_in_each_cell": {"25 °C": [-17.8, -14.4, -19.9, -14.2, -17.4], "200 °C": [-16.1, -13.8, -17.5, -13.7, -15.9], "400 °C": [-15.2, -13.5, -16.2, -13.5, -15.1], "900 °C": [-14.2, -13.1, -14.9, -13.2, -14.2]}}, "by_cell": {"cell 1": {"search": "The potential tried 71 windows and relaxed 13 hops among 20 sites, in 6,513 force calls. The path repeats after 11.7 Å. DFT was run at 2 of its 5 tops, and at 0 of rival paths.", "highest_top": {"energy_above_the_free_gas_eV": {"r²SCAN+rVV10": 0.25, "rev-vdW-DF2": 0.32, "PBE0-D3(BJ)": 0.24, "r²SCAN": 0.3}, "r²SCAN+rVV10": {"it_is": "a converged saddle", "zero-point_energy_above_the_free_gas's_eV": 0.04, "gas's_wavenumbers_per_cm": [240, 460], "nearest_contacts_Å": "He···O 2.36, He···O 2.39, He···O 2.40, He···O 2.50, He···Si 2.70, He···Si 2.93", "gas's_Bader_charge": -0.02, "from_its_centre_to_the_untouched_film's_nearest_atom_Å": 2.19, "film's_largest_move_Å": "O 0.22", "film's_strain_energy_eV": 0.06, "film's_bonds_changed": "none", "film's_atoms_within_4_Å_of_that_centre": "O -0.87 -1.29 -1.77; O 0.18 -0.47 2.34; O -0.47 1.25 -2.00; O 1.79 1.32 1.14; Si 0.76 1.05 2.37; Si -1.30 0.02 -2.62; Si 0.39 -2.07 2.20; O -0.75 -2.78 1.29; O -0.44 2.13 2.33; O 1.83 -2.35 1.52; O 0.28 3.35 -0.52; Si -0.20 2.83 -1.98; Si -0.07 -2.59 -2.31; O 0.99 -3.22 -1.29; Si 3.28 1.91 0.76; O -2.90 0.27 -2.57"}}, "barrier_to_diffusion_eV": {"r²SCAN+rVV10": 0.3, "rev-vdW-DF2": 0.37, "PBE0-D3(BJ)": 0.31, "r²SCAN": 0.31}, "the_step_across_that_top_in_r²SCAN+rVV10": {"gas's_move_Å": 5.8, "film's_largest_move_Å": 0.0, "smallest_ring_found_that_the_gas_passes_through": "Si₁₀O₉", "top_above_the_minima_on_its_two_sides,_at_the_relaxations'_settings_eV": [0.3, 0.29]}}, "cell 2": {"search": "The potential tried 71 windows and relaxed 8 hops among 23 sites, in 2,530 force calls. The path repeats after 11.9 Å. DFT was run at 4 of its 4 tops, and at 0 of rival paths.", "highest_top": {"energy_above_the_free_gas_eV": {"r²SCAN+rVV10": 0.07, "rev-vdW-DF2": 0.09, "PBE0-D3(BJ)": 0.05, "r²SCAN": 0.11}, "r²SCAN+rVV10": {"it_is": "a converged saddle", "zero-point_energy_above_the_free_gas's_eV": 0.03, "gas's_wavenumbers_per_cm": [180, 310], "nearest_contacts_Å": "He···O 2.48, He···O 2.56, He···O 2.60, He···O 3.01, He···O 3.16, He···Si 3.24", "gas's_Bader_charge": -0.01, "from_its_centre_to_the_untouched_film's_nearest_atom_Å": 2.39, "film's_largest_move_Å": "O 0.10", "film's_strain_energy_eV": 0.01, "film's_bonds_changed": "none", "film's_atoms_within_4_Å_of_that_centre": "O 1.91 -0.62 1.46; O -2.53 0.37 0.12; O -0.10 0.42 -2.57; O -1.49 2.32 -1.21; O -0.12 -1.79 2.59; Si 3.12 -0.74 0.42; Si -2.56 2.00 0.00; O 2.68 -1.72 -0.76; Si -0.71 1.93 -2.58; Si 1.47 -1.80 2.46; Si -0.11 -1.02 -3.31; O 3.47 0.75 -0.09; Si -3.38 -0.76 0.88; O 1.10 -1.95 -2.82; O -2.63 -1.12 2.26; O -2.10 2.73 1.41; O -1.55 -1.68 -2.98"}}, "barrier_to_diffusion_eV": {"r²SCAN+rVV10": 0.12, "rev-vdW-DF2": 0.15, "PBE0-D3(BJ)": 0.11, "r²SCAN": 0.12}, "the_step_across_that_top_in_r²SCAN+rVV10": {"gas's_move_Å": 5.9, "film's_largest_move_Å": 0.0, "smallest_ring_found_that_the_gas_passes_through": "Si₈O₈", "top_above_the_minima_on_its_two_sides,_at_the_relaxations'_settings_eV": [0.11, 0.11]}}, "cell 3": {"search": "The potential tried 74 windows and relaxed 24 hops among 26 sites, in 9,867 force calls. The path repeats after 11.8 Å. DFT was run at 1 of its 5 tops, and at 4 of rival paths.", "highest_top": {"energy_above_the_free_gas_eV": {"r²SCAN+rVV10": 0.37, "rev-vdW-DF2": 0.46, "PBE0-D3(BJ)": 0.37, "r²SCAN": 0.42}, "r²SCAN+rVV10": {"it_is": "a converged saddle", "zero-point_energy_above_the_free_gas's_eV": 0.05, "gas's_wavenumbers_per_cm": [300, 510], "nearest_contacts_Å": "He···O 2.28, He···O 2.32, He···O 2.40, He···O 2.44, He···O 2.73, He···Si 2.73", "gas's_Bader_charge": -0.02, "from_its_centre_to_the_untouched_film's_nearest_atom_Å": 2.07, "film's_largest_move_Å": "O 0.27", "film's_strain_energy_eV": 0.1, "film's_bonds_changed": "none", "film's_atoms_within_4_Å_of_that_centre": "O 0.37 2.18 0.59; O -0.90 -2.14 0.07; O 1.50 -1.41 1.24; O -0.28 1.52 -1.89; O -1.48 -0.84 -2.13; Si 0.54 -2.59 0.67; Si -1.69 0.74 -2.15; Si -0.10 2.74 -0.83; Si -1.80 -2.17 -1.28; O -2.75 1.21 -1.00; Si 1.26 2.44 1.88; O 2.53 1.45 1.91; O 1.45 -3.37 -0.44; Si 3.08 -1.55 1.66; O -1.53 3.48 -0.64; O 0.34 2.18 3.18; O 1.66 -2.27 -2.76"}}, "barrier_to_diffusion_eV": {"r²SCAN+rVV10": 0.41, "rev-vdW-DF2": 0.51, "PBE0-D3(BJ)": 0.43, "r²SCAN": 0.42}, "the_step_across_that_top_in_r²SCAN+rVV10": {"gas's_move_Å": 5.0, "film's_largest_move_Å": 0.1, "smallest_ring_found_that_the_gas_passes_through": "Si₇O₇", "top_above_the_minima_on_its_two_sides,_at_the_relaxations'_settings_eV": [0.42, 0.35]}}, "cell 4": {"search": "The potential tried 72 windows and relaxed 21 hops among 29 sites, in 3,918 force calls. The path repeats after 11.6 Å. DFT was run at 2 of its 4 tops, and at 4 of rival paths. It found a dip beside the highest, and so searched on beyond that.", "highest_top": {"energy_above_the_free_gas_eV": {"r²SCAN+rVV10": 0.06, "rev-vdW-DF2": 0.09, "PBE0-D3(BJ)": 0.06, "r²SCAN": 0.1}, "r²SCAN+rVV10": {"it_is": "a converged saddle", "zero-point_energy_above_the_free_gas's_eV": 0.03, "gas's_wavenumbers_per_cm": [180, 330], "nearest_contacts_Å": "He···O 2.52, He···O 2.55, He···O 2.69, He···O 2.74, He···Si 2.99, He···O 3.04", "gas's_Bader_charge": -0.01, "from_its_centre_to_the_untouched_film's_nearest_atom_Å": 2.45, "film's_largest_move_Å": "O 0.07", "film's_strain_energy_eV": 0.01, "film's_bonds_changed": "none", "film's_atoms_within_4_Å_of_that_centre": "O -0.68 -2.42 0.13; O 0.08 2.13 -1.39; O 0.60 -1.40 2.22; O 1.17 2.21 1.13; Si 0.31 2.97 -0.03; O -0.12 0.14 -3.03; O -2.08 -1.31 -1.81; Si -0.27 -2.64 1.68; O 3.01 0.65 -1.17; Si 2.44 1.42 1.81; Si -1.64 -2.71 -1.14; Si 0.39 1.69 -2.91; Si -1.73 -0.20 -2.95; Si 1.74 -0.49 2.91; O -1.16 3.36 0.60; O -2.38 1.22 -2.51; Si 3.80 0.42 0.22"}}, "barrier_to_diffusion_eV": {"r²SCAN+rVV10": 0.1, "rev-vdW-DF2": 0.14, "PBE0-D3(BJ)": 0.12, "r²SCAN": 0.11}, "the_step_across_that_top_in_r²SCAN+rVV10": {"gas's_move_Å": 3.1, "film's_largest_move_Å": 0.1, "smallest_ring_found_that_the_gas_passes_through": "Si₇O₆", "top_above_the_minima_on_its_two_sides,_at_the_relaxations'_settings_eV": [0.1, 0.03]}}, "cell 5": {"search": "The potential tried 73 windows and relaxed 19 hops among 23 sites, in 6,692 force calls. The path repeats after 11.9 Å. DFT was run at 1 of its 3 tops, and at 3 of rival paths. It found a dip beside the highest, and so searched on beyond that.", "highest_top": {"energy_above_the_free_gas_eV": {"r²SCAN+rVV10": 0.22, "rev-vdW-DF2": 0.26, "PBE0-D3(BJ)": 0.22, "r²SCAN": 0.27}, "r²SCAN+rVV10": {"it_is": "a converged saddle", "zero-point_energy_above_the_free_gas's_eV": 0.05, "gas's_wavenumbers_per_cm": [350, 390], "nearest_contacts_Å": "He···O 2.35, He···O 2.37, He···O 2.43, He···O 2.49, He···O 2.87, He···Si 3.02", "gas's_Bader_charge": -0.02, "from_its_centre_to_the_untouched_film's_nearest_atom_Å": 2.25, "film's_largest_move_Å": "O 0.11", "film's_strain_energy_eV": 0.04, "film's_bonds_changed": "none", "film's_atoms_within_4_Å_of_that_centre": "O -1.51 -1.22 -1.31; O 2.23 -0.18 -0.80; O 0.46 1.48 1.88; O -1.95 0.51 1.46; O -1.73 1.44 -1.79; Si -1.07 1.49 2.40; Si 1.86 0.77 2.33; Si -2.23 -0.05 -2.19; O 0.89 0.00 -3.04; Si 3.12 -0.12 0.55; O -0.28 -2.32 2.23; Si 2.27 -0.57 -2.38; Si -2.37 -2.38 -0.57; O 1.53 -0.62 3.10; Si -3.32 -0.33 1.47; O -3.27 -1.62 0.52; O -1.53 -3.49 0.21; Si 1.09 -2.15 3.08; O -1.52 3.62 -0.28"}}, "barrier_to_diffusion_eV": {"r²SCAN+rVV10": 0.26, "rev-vdW-DF2": 0.32, "PBE0-D3(BJ)": 0.26, "r²SCAN": 0.27}, "the_step_across_that_top_in_r²SCAN+rVV10": {"gas's_move_Å": 4.3, "film's_largest_move_Å": 0.1, "smallest_ring_found_that_the_gas_passes_through": "Si₈O₇", "top_above_the_minima_on_its_two_sides,_at_the_relaxations'_settings_eV": [0.07, 0.26]}}}, "notes_on_the_results": {"doubts": ["At cell 3's lowest site, the relaxation stopped at its limit, with forces of up to 0.04 eV/Å."]}, "run_times": ["r²SCAN+rVV10 relaxation and vibrations of the free gas, in VASP (1 atoms): 45 s on 16 vCPUs (AMD EPYC).", "single points in r²SCAN+rVV10, then rev-vdW-DF2, then r²SCAN, then PBE0-D3(BJ), in VASP, 16 runs (1 to 111 atoms): 185 to 2,082 s each on 16 vCPUs (AMD EPYC, Intel Xeon).", "r²SCAN+rVV10 relaxation of the film alone, in VASP, 5 runs (110 atoms): 211 to 308 s each on 16 vCPUs (AMD EPYC, Intel Xeon).", "the search for sites and paths with the learned potential PET-MAD-S 1.6, 5 runs (111 atoms): 295 to 1,386 s each on 16 vCPUs (AMD EPYC, Intel Xeon).", "r²SCAN+rVV10 relaxation of the gas at a site, in VASP, 20 runs (111 atoms): 163 to 784 s each on 16 vCPUs (AMD EPYC, Intel Xeon).", "r²SCAN+rVV10 search for the saddle at a top, in VASP, 23 runs (111 atoms): 299 to 754 s each on 16 vCPUs (AMD EPYC, Intel Xeon).", "r²SCAN+rVV10 relaxations from both sides of the highest top, in VASP, 5 runs (111 atoms): 764 to 1,180 s each on 16 vCPUs (AMD EPYC, Intel Xeon).", "single points in r²SCAN+rVV10, in VASP, 10 runs (110 atoms): 201 to 467 s each on 16 vCPUs (AMD EPYC, Intel Xeon).", "r²SCAN+rVV10 vibrations of the gas in the held film, in VASP, 10 runs (111 atoms): 264 to 418 s each on 16 vCPUs (AMD EPYC, Intel Xeon)."]}